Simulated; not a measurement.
{"what": "The passage of one Mo atom through monolayer h-BN with a six-atom hole (one ring).", "series": ["Metals through monolayer h-BN with a six-atom hole (one ring) (the metal changes)", "Mo through openings in monolayer h-BN (the opening changes)", "Mo through sheets with a six-atom hole (one ring) (the sheet changes)"], "method": "Plane-wave PAW DFT in our DFT code, with a smooth cutoff about 510 eV, Gaussian smearing of 0.01 eV, a dipole correction and a search for lower electronic states at each minimum and top. Structures, and every value that names no other method, are from r²SCAN+rVV10 on Γ alone, at its own lattice constant. The values of HSE06+rVV10, rev-vdW-DF2, RPBE are single points at those structures, and not their own minima or saddles. HSE06's rVV10 has our DFT code's own fitted damping. RPBE has no dispersion. The periodic cell is neutral, with one guest, and the sheet free-standing, with no substrate, metal film or field. Energies are static, with no zero-point or thermal terms, and with collinear spin and no spin–orbit coupling.", "search": "The learned potential PET-MAD-S 1.6 proposed the structures: it dropped the atom on up to ten spots of each face (or of one, where they're alike) and put it at 16 random places in the sheet, all within 3.5 Å of the defect's middle. The minima and tops given here were then relaxed in r²SCAN+rVV10, with every atom free and the cell fixed, the tops by a climbing elastic band. The atom was also dropped into the widest channel in r²SCAN+rVV10 itself. The path is the lowest over all those hops, which may be joined through copies by symmetry. Hops that looked far lower than the highest weren't climbed. No path was tried on which the atom stays behind in place of one of the sheet's, so a lower route may exist.", "lab_check": "The barriers are unchecked, as we found no measured one for a metal's passage through a known opening. Against related measurements, mostly on supported sheets or bulk crystals, r²SCAN+rVV10 missed two of our marks. Taking a top under the free atom's energy plus 0.3 eV as passable, it gave 4 of 5 reported outcomes (3 of them inferred with DFT's help), but not the only one that was blocked, Au at bilayer silica. For K on graphene it gave a binding 46% (0.46 eV) stronger, and a height just over 7% lower, than those on graphite, against marks of 25% and 7%. It met our marks on 6 bond lengths in graphene's holes (1.2% off on average; 4 are EXAFS fits of N-doped carbon powders) and on adatoms' sites and magnetism (5 of 6 right, but not Co's site).", "known_errors": "The search can miss a lower path or minimum. A second one, with other random starts and twice the effort, moved 5 of 58 random cases' barriers by over 0.1 eV: one down by 0.4 eV (53%), and four up by 8 to 14%. Another learned potential led DFT to a barrier over 0.1 eV lower in 2 of 27 (by 4 to 5%), and to such a deeper minimum in 1 of 28 (by 7% of its binding). Cells about twice as large moved 10 barriers by 0.05 eV on average (1.5% of their mean, but 45% of the smallest), and their binding energies by up to 7%, though the cases that depend most on the k-mesh weren't among them. In 4 cases VASP, on the same structures, differed by up to 0.02 eV in the barrier (at most 8%) and up to 0.13 eV in the binding energy (29% of that one).", "definitions": "A minimum counts if the guest has pulled none of the sheet's atoms from its place and lies within 4.3 Å of the defect's axis, or else only where no other was found. A landing is the lowest such one that an atom dropped from that side relaxed into, which can lie within the sheet, or at which the proposed paths stopped at over 0.5 Å from the middle on that side, if the way from there has the same top. A barrier is the path's top over that landing, so it leaves out the energy to get away again afterwards. The binding energy is the free atom's and the empty sheet's, less that of the deepest minimum that counts, which needn't lie on the path. A height is over the sheet's middle plane, as that lies about the atom. The solid metal is bcc Mo.", "empty_sheet": {"cell": "B33N33", "unstrained_lattice_constant_A": 2.499, "faces_are_alike": true, "widest_straight_channel_radius_to_the_nuclei_A": 2.84, "buckling_A": 0.01, "cell_moment_muB": {"r²SCAN+rVV10": 0.0, "HSE06+rVV10": 0.0, "rev-vdW-DF2": 0.0, "RPBE": 0.0}, "highest_filled_and_lowest_empty_level_from_the_upper_vacuum_eV": {"r²SCAN+rVV10": [-5.41, -2.42], "HSE06+rVV10": [-6.14, -2.23]}, "about": "This is the lowest form that was found from starts near the plain cut. One whose atoms have hopped to other sites could be lower.", "largest_move_as_the_opening_relaxed_A": 0.33}, "free_atom_moment_muB": {"r²SCAN+rVV10": 6.0, "HSE06+rVV10": 6.0, "rev-vdW-DF2": 6.0, "RPBE": 6.0}, "outcome": "From above the atom relaxes as far as it does from below, so no barrier was found on the way in. What holds it back is the depth of its minimum. In r²SCAN+rVV10 the opening holds the atom 5.4 eV more tightly than the perfect sheet does, so getting away costs more than passing.", "energies": {"barrier_from_above_eV": {"r²SCAN+rVV10": 0.0}, "binding_energy_eV": {"r²SCAN+rVV10": 5.65, "HSE06+rVV10": 5.56, "rev-vdW-DF2": 6.03, "RPBE": 5.37}, "deepest_minimum_over_the_solid_metal_eV": {"r²SCAN+rVV10": 0.34}, "deepest_minimum_over_an_adatom_on_the_perfect_sheet_eV": {"r²SCAN+rVV10": -5.4, "HSE06+rVV10": -5.33, "rev-vdW-DF2": -5.77, "RPBE": -5.5}}, "agreement": {"binding_energy": "The 4 functionals span 0.66 eV (12% of r²SCAN+rVV10's value), and agree on the sign."}, "landing_from_above": {"height_A": -0.01, "nearest_neighbours_A": {"N": [2.2], "B": [2.27]}, "guest_hirshfeld_moment_muB": 3.48, "guest_bader_charge_e": 0.93, "largest_move_of_a_sheet_atom_A": 0.32, "cell_moment_muB": {"r²SCAN+rVV10": 4.0, "HSE06+rVV10": 4.0, "rev-vdW-DF2": 4.0, "RPBE": 4.0}, "highest_filled_and_lowest_empty_level_from_the_upper_vacuum_eV": {"r²SCAN+rVV10": [-4.94, -3.84], "HSE06+rVV10": [-5.63, -3.62]}}, "structures": {"about": "Cartesian positions in Å, from r²SCAN+rVV10, of the guest and of 24 of the sheet's atoms about its way.", "cell": [[14.996, 0.0, 0.0], [-7.498, 12.987, 0.0], [0.0, 0.0, 14.0]], "empty": ["B -1.15 3.59 0.00", "N 0.00 2.84 0.00", "N -1.25 5.06 0.00", "B 2.54 -2.80 0.00", "N 2.46 -1.42 0.00", "B 2.79 1.61 0.00", "N 3.77 0.70 0.00", "B 1.15 3.59 0.00", "N 2.49 2.91 0.01", "B 3.69 -0.80 0.00", "N -3.76 -3.61 0.00", "N -5.00 -1.45 0.00", "B -5.03 1.44 0.00", "N -3.77 0.70 0.00", "B -1.27 -5.08 0.00", "B -2.54 -2.80 0.00", "N -1.28 -3.61 0.00", "B -3.69 -0.80 0.00", "N -2.46 -1.42 0.00", "B -2.79 1.61 0.00", "B -3.77 3.64 -0.01", "N -2.49 2.91 -0.01", "B 0.00 -3.22 0.00", "N 1.28 -3.61 0.00"], "landing_from_above": ["Mo -0.73 0.04 -0.01", "B -1.22 3.52 0.00", "N -0.02 2.75 -0.02", "N -1.25 5.00 0.00", "B 2.50 -2.81 0.02", "N 2.44 -1.40 0.02", "B 2.81 1.61 -0.02", "N 3.78 0.69 0.01", "B 1.14 3.54 -0.03", "N 2.48 2.90 -0.05", "B 3.69 -0.79 0.02", "N -3.74 -3.57 -0.03", "N -5.00 -1.44 0.01", "B -5.02 1.45 0.03", "N -3.79 0.73 0.03", "B -1.26 -5.04 -0.04", "B -2.50 -2.78 -0.02", "N -1.26 -3.57 -0.03", "B -3.73 -0.71 0.01", "N -2.44 -1.35 -0.01", "B -2.53 1.41 0.02", "B -3.75 3.59 0.02", "N -2.51 2.85 0.02", "B 0.00 -3.00 -0.01", "N 1.25 -3.59 0.00"]}, "run_times": ["relaxation with r²SCAN+rVV10 in our DFT code (2 atoms): 4 s on 8 vCPUs (AMD EPYC).", "starting structures, relaxed by the learned potential PET-MAD-S 1.6 (66 atoms): 75 s on 4 vCPUs (AMD EPYC).", "r²SCAN+rVV10 relaxations in our DFT code, with searches for lower electronic states, 22 runs (66 to 67 atoms): 25 to 299 s each on 16 vCPUs (AMD EPYC).", "a search for resting places and paths, by the learned potential PET-MAD-S 1.6 (67 atoms): 88 s on 8 vCPUs (Intel Xeon).", "single points in our DFT code, with searches for lower electronic states, by r²SCAN+rVV10, rev-vdW-DF2, RPBE, 3 runs (1 to 67 atoms): 44 to 105 s each on 16 vCPUs (AMD EPYC).", "HSE06+rVV10 single point in our DFT code, started from r²SCAN+rVV10's, with searches for lower electronic states, 3 runs (1 to 67 atoms): 12 to 22 s each on one H200.", "r²SCAN+rVV10 relaxation of the solid metal in our DFT code (1 atoms): 9 s on 8 vCPUs (AMD EPYC)."]}